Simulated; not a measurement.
{"material": "amorphous Ta₅₀Si₄₃Ti₇ oxide", "nominal_atomic_percent": {"O": 69.23, "Si": 13.23, "Ta": 15.38, "Ti": 2.15}, "how_its_cells_were_made": "The learned potential PET-MAD-S 1.6 cooled 6 melts of about 101 atoms (starting temperature 4200 to 4500 K) at 92 to 99 K/ps, with its pressure corrected to DFT's, to 45% of their starting temperature, and then to 300 K in a few ps. VASP, in r²SCAN+rVV10 without spin, then relaxed each glass's atoms and volume at 0 K. Springs kept the hot anions from pairing. So fast a quench leaves more disorder than a real glass has, and the composition may really crystallise or unmix.", "cell": "Number 6 of 6. One cell's values scatter about the glass's.", "atoms_in_the_cell": {"O": 70, "Si": 13, "Ta": 16, "Ti": 2}, "structure": {"method": "A learned potential's quench, last relaxed in r²SCAN+rVV10 by our DFT code.", "cubic_cell_side_angstrom": 11.283, "positions_angstrom": {"O": [[8.66, 1.43, 4.81], [11.11, 8.52, 0.69], [2.04, 7.93, 1.69], [8.7, 8.23, 6.9], [7.55, 8.26, 3.26], [3.01, 3.99, 4.45], [3.58, 1.49, 4.81], [3.23, 5.08, 6.7], [6.15, 1.32, 1.15], [7.88, 10.88, 2.54], [5.91, 0.44, 9.65], [4.15, 7.56, 7.73], [6.27, 5.91, 3.42], [0.96, 10.39, 1.88], [10.46, 4.06, 6.2], [7.7, 5.77, 7.11], [3.66, 2.24, 10.83], [5.97, 7.48, 1.26], [1.34, 11.24, 4.33], [1.28, 11.1, 6.95], [1.35, 9.8, 10.52], [8.47, 9.54, 9.2], [1.55, 6.47, 7.9], [2.83, 4.41, 9.5], [1.31, 2.43, 6.03], [6.14, 8.98, 10.21], [10.4, 4.37, 3.61], [1.3, 8.5, 4.2], [5.55, 0.31, 3.49], [2.36, 1.33, 2.49], [10.33, 11.15, 0.35], [11.19, 8.56, 7.85], [11.24, 6.36, 2.55], [9.94, 9.16, 2.92], [8.06, 3.91, 4.39], [5.73, 10.09, 1.25], [0.92, 1.09, 10.41], [3.02, 9.89, 8.5], [11.16, 1.9, 4.19], [9.07, 2.4, 10.79], [6.47, 3.2, 10.1], [3.51, 9.33, 5.92], [8.11, 5.09, 9.84], [3.23, 6.66, 4.58], [6.08, 1.41, 5.81], [2.5, 1.4, 8.64], [6.67, 4.52, 1.15], [7.89, 11.24, 7.49], [10.34, 1.66, 6.93], [10.05, 10.44, 5.92], [10.14, 6.2, 7.84], [5.02, 8.23, 3.63], [5.53, 9.7, 7.53], [10.82, 10.91, 8.74], [5.46, 2.91, 3.66], [8.08, 8.97, 0.83], [0.59, 3.3, 11.26], [9.64, 4.85, 0.9], [3.26, 10.06, 3.05], [7.51, 2.97, 7.51], [10.51, 2.42, 1.85], [5.27, 5.16, 8.51], [0.99, 5.54, 5.15], [0.56, 3.31, 8.45], [8.09, 2.86, 2.16], [1.42, 3.67, 2.69], [3.04, 7.06, 10.1], [1.4, 5.6, 0.59], [9.66, 6.35, 5.28], [0.14, 7.04, 9.98]], "Si": [[2.04, 11.08, 2.87], [9.02, 6.67, 6.76], [6.48, 8.83, 0.5], [6.2, 7.44, 2.89], [2.61, 5.34, 5.23], [6.35, 0.0, 2.14], [3.98, 9.12, 7.47], [0.06, 2.95, 6.98], [0.14, 7.04, 8.38], [0.25, 10.07, 0.42], [10.72, 5.16, 5.03], [5.13, 1.52, 4.48], [8.44, 9.32, 2.4]], "Ta": [[3.36, 5.93, 8.4], [2.0, 2.42, 4.1], [1.49, 11.06, 8.88], [6.73, 10.21, 8.84], [1.59, 7.33, 11.18], [7.0, 4.57, 8.39], [1.89, 2.82, 9.81], [3.26, 8.55, 4.26], [8.2, 4.0, 0.13], [6.76, 4.11, 3.07], [5.43, 1.85, 10.79], [0.08, 0.45, 5.7], [0.31, 8.15, 2.64], [9.43, 2.66, 3.56], [9.7, 9.74, 7.72], [0.21, 4.52, 1.61]], "Ti": [[7.77, 1.49, 6.43], [10.63, 1.69, 0.16]]}}, "density": {"method": "The volume that VASP's r²SCAN+rVV10 gave after the learned potential's quench.", "known_error": "It was 4% from the measured density (root mean square) in 45 oxide glasses and dense films.", "g_per_cm3": 5.17}, "thermal_conductivity": {"method": "Calculated by the harmonic theory of Allen and Feldman, in r²SCAN+rVV10 without spin, by our plane-wave PAW DFT code. That relaxed the cell's atoms again at its volume, to 0.003 eV/Å, and found its force constants by perturbation theory, at 500 eV and Γ. They were interpolated to 4×4×4 wavevectors, with the long-ranged forces of the Born charges. A mode's diffusivity sums its couplings to the others by the heat flux, and we gave that sum's delta function a Gaussian's standard deviation of 1.3 meV, which is four spacings of the lower half of the modes. The modes have Bose–Einstein statistics, and the structure is frozen at every temperature. Anharmonicity, the long free paths of sound waves, any electrons' heat and a film's interfaces are left out.", "known_error": "It usually reads low, and it failed its check on films. For about 55 bulk oxide glasses at room temperature, it gave a median 0.8 of the measured value, and 0.65 to 1.1 for eight in ten. About a quarter of those were measured as diffusivities, which we multiplied by our own heat capacities. For 19 oxide and nitride films the median was 0.8 too, but that range was 0.5 to 1.6, and it predicted the changes between one laboratory's films no better than assuming none. In–Zn and In–Ga–Zn oxides read 0.45 to 0.75, and no oxide of Hf or Zr could be checked. Other temperatures are nearly unchecked, and the cold values can be much lower still, as Si₃N₄'s was at 100 K.", "at_300_k_w_per_m_k": 0.608, "along_x_y_and_z_at_300_k_w_per_m_k": [0.587, 0.643, 0.595], "by_temperature_w_per_m_k": {"100 K": 0.326, "150 K": 0.433, "200 K": 0.509, "250 K": 0.565, "300 K": 0.608, "400 K": 0.668, "500 K": 0.706, "600 K": 0.73}}, "dielectric_response": {"method": "Perturbation theory in r²SCAN+rVV10 by our DFT code, on a shifted 2×2×2 mesh, with the ions' part from the harmonic modes at Γ. One soft mode can dominate that part in a cell.", "known_error": "These weren't themselves checked against measurements. In 356 oxide cells both constants were a median 2% above those of a method in VASP, whose static constant erred by about 25% against measured oxides. That one was 1.6 to 1.8 times too high for five of nine films with much La or Zr, and only 0.4 to 0.6 of the four highest measured constants, those of Nb₂O₅, SrTa₂O₆, LaLuO₃ and a bismuth borate.", "electronic_dielectric_constant": 3.34, "static_dielectric_constant": 10.3, "mean_born_charges_e": {"O": -2.1, "Si": 3.7, "Ta": 5.63, "Ti": 4.46}}, "run_times": ["r²SCAN+rVV10 relaxation, perturbation theory with a field and Allen–Feldman sums in our DFT code (101 atoms): 597 s on 16 vCPUs (AMD EPYC)."]}